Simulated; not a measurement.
{"material": "amorphous Al₂Si₂O₇ on monolayer MoSe₂", "family": "amorphous insulators on monolayer channels", "design": {"channel": "MoSe2", "host": "Si", "guest": "Al", "share": 0.5, "nitrogen": 0}, "what": "one periodic stack of amorphous Al₂Si₂O₇ and monolayer MoSe₂, with two interfaces", "formula": "Al26Mo12H8O95Se24Si26", "method": "A stack is periodic, with one perfect trigonal prismatic sheet of 12 formula units between the two faces of a film of the insulator. The film was melted and quenched alone by the learned potential PET-MAD, with every mass set to 25 u, and four hydrogens on each face, which extra anions balance (two H₂O in an oxide). Restraints kept it within 21 Å, the anions apart, and each hydrogen on an anion near its face. That potential, with D3's dispersion, laid the sheet on the film and set the stack's height. Then r²SCAN+rVV10 relaxed its atoms for up to about eight steps at Γ, and r²SCAN at one other k-point lined up the sheet and the film's middle by the potentials at their atoms. The insulator's edges are medians over 6 cells of the glass alone, which PET-MAD quenched and r²SCAN relaxed. They are from PBE0 with 1/ε∞ of exact exchange, in one snapshot of PET-MAD's zero-point and 300 K vibrations. The sheet is cut from the 2H crystal, as r²SCAN+rVV10 relaxes that. Its edges are the free sheet's in HSE06, each moved as spin–orbit coupling moves r²SCAN's. The code is our DFT code, but for the crystal, the spin–orbit shifts and the glass's ε∞, which are VASP's.", "check_against_measurements": {"summary": "This method failed its check, against 20 barriers for holes by photoemission on MoS₂ and WS₂ of one or more layers. A change of insulator was 1.31 eV off (root mean square), where 0.5 was allowed and predicting no change gives 1.28. The values were 1.0 eV off, and the worst, one each of TiO₂ and ZnO, 2.5 eV. Three changes of channel on silica were 0.95 eV off, against 0.57. Six conduction edges by internal photoemission were from 0.4 eV too low to 1.4 eV too high. These figures are from before hydrogen was tethered to the anions in the melt. The channel's gap, which the barrier for electrons subtracts, is unchecked, as are the density, the permittivity and the bonds.", "properties": {}}, "caveats": ["The barriers rest on the dipoles of the film's faces, which the potential and the assumed amount of hydrogen set, and the standard errors leave that out. The potential feels no long-range field, and nothing keeps a film unpolarised. So a stack's barriers are for the film's middle, between faces whose own can differ by 2 eV. An insulator that is grown on a sheet may meet it quite differently, and its screening of the sheet's gap isn't included.", "A stack has a gap if r²SCAN gives it over 0.3 eV at its one k-point. The others are averaged in, and the mean is unsound if they are the majority.", "By our own rule, a cell is partly crystallised if its cations' strongest Bragg peak is over half a perfect crystal's. Glassy ones have 0.15 to 0.4 of it, and some lie between.", "The hybrid's gaps of these glasses can miss those of real films by about 2 eV either way. Silica's is 9.9 eV against a measured 8.9 (Afanas'ev and Stesmans, 2000).", "The quick quench leaves defects in some films, such as molecules of water, or silicon with under four anions."], "this_stack": {"electron_barrier_ev": 2.972, "hole_barrier_ev": 3.782, "r2scan_gap_at_one_k_point_ev": 1.985}, "mean_of_all_stacks": {"electron_barrier_ev": 2.171, "hole_barrier_ev": 4.585, "percent_with_a_gap": 100.0}, "partly_crystallised": false, "strongest_bragg_peak_of_the_cations": 0.265, "closest_pair_across_without_hydrogen": {"atoms": "Se–O", "angstrom": 2.99}, "hydrogens_on_no_anion": 0, "oxygens_with_two_or_more_hydrogens": 1, "silicons_with_under_four_anions": 1, "quench_ps": 14.1, "structure_from_learned_potential": {"lattice_angstrom": [[11.46, 0.0, 0.0], [-5.73, 9.924, 0.0], [0.0, 0.0, 27.684]], "sites_fractional": [["Mo", 0.1786, 0.6874, 0.0672], ["Se", 0.845, 0.3548, 0.0074], ["Se", 0.845, 0.3544, 0.127], ["Mo", 0.3457, 0.0222, 0.0668], ["Se", 0.0131, 0.6884, 0.0081], ["Se", 0.0123, 0.6874, 0.1273], ["Mo", 0.179, 0.188, 0.0673], ["Se", 0.8467, 0.8559, 0.009], ["Se", 0.8447, 0.8541, 0.1272], ["Mo", 0.3452, 0.5202, 0.0671], ["Se", 0.0116, 0.1873, 0.0076], ["Se", 0.0123, 0.1889, 0.1271], ["Mo", 0.511, 0.853, 0.0673], ["Se", 0.1783, 0.5207, 0.0072], ["Se", 0.1788, 0.5209, 0.1269], ["Mo", 0.5118, 0.3541, 0.0671], ["Se", 0.1785, 0.0209, 0.0076], ["Se", 0.1789, 0.0219, 0.1267], ["Mo", 0.6781, 0.6869, 0.0672], ["Se", 0.3452, 0.3538, 0.0073], ["Se", 0.3455, 0.3545, 0.1271], ["Mo", 0.8455, 0.0221, 0.0679], ["Se", 0.5119, 0.687, 0.0073], ["Se", 0.5114, 0.687, 0.127], ["Mo", 0.6782, 0.1886, 0.0673], ["Se", 0.3451, 0.8539, 0.0072], ["Se", 0.3452, 0.8552, 0.1257], ["Mo", 0.8453, 0.5211, 0.0673], ["Se", 0.5126, 0.1884, 0.0071], ["Se", 0.5115, 0.188, 0.1269], ["Mo", 0.0131, 0.8546, 0.0677], ["Se", 0.6786, 0.5212, 0.0074], ["Se", 0.678, 0.5207, 0.1268], ["Mo", 0.0114, 0.3542, 0.067], ["Se", 0.6773, 0.0205, 0.0085], ["Se", 0.677, 0.0204, 0.1273], ["O", 0.7802, 0.2461, 0.3654], ["Si", 0.5686, 0.5321, 0.5591], ["Si", 0.8259, 0.3231, 0.8084], ["Al", 0.7499, 0.7129, 0.6396], ["O", 0.756, 0.822, 0.4664], ["Si", 0.0321, 0.9546, 0.8389], ["Si", 0.7776, 0.4887, 0.6037], ["O", 0.3009, 0.4801, 0.4931], ["O", 0.7845, 0.9703, 0.7342], ["O", 0.6547, 0.9879, 0.536], ["O", 0.5535, 0.0396, 0.7461], ["Si", 0.9378, 0.6289, 0.4457], ["Si", 0.1025, 0.1506, 0.6405], ["O", 0.5999, 0.8151, 0.2836], ["O", 0.9475, 0.0995, 0.6555], ["Al", 0.3773, 0.6473, 0.7114], ["Al", 0.9756, 0.0297, 0.3587], ["O", 0.6567, 0.453, 0.2416], ["O", 0.0503, 0.4842, 0.3474], ["O", 0.875, 0.6217, 0.9051], ["O", 0.6421, 0.4437, 0.5709], ["O", 0.3282, 0.646, 0.8248], ["O", 0.7373, 0.5459, 0.6545], ["O", 0.5078, 0.417, 0.3294], ["Al", 0.376, 0.1321, 0.2657], ["O", 0.3427, 0.258, 0.2565], ["O", 0.4398, 0.5479, 0.2551], ["O", 0.8141, 0.047, 0.9053], ["O", 0.9749, 0.0066, 0.4203], ["Al", 0.3045, 0.079, 0.6869], ["O", 0.1886, 0.2173, 0.4885], ["O", 0.5426, 0.203, 0.2972], ["O", 0.3666, 0.0743, 0.6318], ["Al", 0.6069, 0.428, 0.6926], ["O", 0.1312, 0.7759, 0.3193], ["O", 0.4528, 0.3764, 0.6648], ["O", 0.9191, 0.6176, 0.5867], ["O", 0.9571, 0.4112, 0.7766], ["Si", 0.1635, 0.9172, 0.343], ["Al", 0.6848, 0.0841, 0.4856], ["Al", 0.2878, 0.9833, 0.7769], ["Si", 0.3131, 0.5058, 0.8046], ["O", 0.1616, 0.9917, 0.806], ["Al", 0.355, 0.6845, 0.6185], ["O", 0.0658, 0.9727, 0.3276], ["Al", 0.5081, 0.387, 0.3936], ["O", 0.7394, 0.724, 0.3316], ["O", 0.4527, 0.5058, 0.816], ["Al", 0.8012, 0.0335, 0.8373], ["O", 0.6102, 0.4802, 0.7505], ["O", 0.3363, 0.7068, 0.3142], ["Al", 0.1741, 0.6577, 0.3392], ["Al", 0.7032, 0.6483, 0.4668], ["O", 0.4208, 0.962, 0.5604], ["O", 0.7844, 0.0648, 0.4409], ["Al", 0.4251, 0.0548, 0.5009], ["O", 0.5003, 0.9937, 0.3613], ["Si", 0.2256, 0.8236, 0.4336], ["O", 0.6332, 0.9397, 0.828], ["O", 0.1066, 0.1106, 0.5838], ["O", 0.6706, 0.7383, 0.6872], ["O", 0.6774, 0.7271, 0.7812], ["O", 0.6733, 0.2727, 0.7902], ["Al", 0.1138, 0.3636, 0.3596], ["Si", 0.181, 0.7521, 0.703], ["O", 0.9411, 0.0195, 0.8259], ["O", 0.0143, 0.1994, 0.7421], ["O", 0.5596, 0.7833, 0.3766], ["O", 0.1578, 0.8615, 0.5901], ["Si", 0.5704, 0.1848, 0.7463], ["O", 0.5032, 0.8228, 0.6072], ["O", 0.6956, 0.5643, 0.8396], ["Al", 0.4359, 0.7038, 0.2653], ["Al", 0.4331, 0.8177, 0.3641], ["Al", 0.7761, 0.6212, 0.3655], ["Al", 0.6286, 0.3865, 0.2993], ["O", 0.3132, 0.0851, 0.5348], ["O", 0.1939, 0.9215, 0.4002], ["O", 0.9213, 0.8177, 0.6307], ["O", 0.3478, 0.8851, 0.8064], ["O", 0.6496, 0.5457, 0.4115], ["Al", 0.8743, 0.4189, 0.3706], ["O", 0.6286, 0.0839, 0.6208], ["Al", 0.7217, 0.2251, 0.6537], ["O", 0.8085, 0.1964, 0.6983], ["O", 0.9869, 0.1912, 0.3543], ["Si", 0.6037, 0.5658, 0.7946], ["O", 0.9267, 0.7023, 0.3962], ["Si", 0.2512, 0.4565, 0.5474], ["O", 0.2929, 0.7188, 0.6763], ["O", 0.1428, 0.3658, 0.421], ["Al", 0.5121, 0.9085, 0.7867], ["Al", 0.0318, 0.3072, 0.7872], ["Si", 0.3579, 0.4219, 0.6398], ["O", 0.6367, 0.6621, 0.5925], ["O", 0.1665, 0.0936, 0.6785], ["O", 0.7348, 0.7564, 0.9018], ["O", 0.0604, 0.7083, 0.666], ["O", 0.8399, 0.6333, 0.4858], ["O", 0.7744, 0.4768, 0.3366], ["O", 0.0773, 0.9865, 0.8961], ["O", 0.9363, 0.0602, 0.5112], ["Si", 0.3037, 0.9985, 0.5818], ["O", 0.3502, 0.0095, 0.2243], ["O", 0.4056, 0.1449, 0.7469], ["O", 0.1075, 0.3182, 0.5522], ["O", 0.0961, 0.7156, 0.4631], ["O", 0.5066, 0.2303, 0.3893], ["O", 0.7947, 0.9703, 0.3465], ["Si", 0.0159, 0.7568, 0.6164], ["Si", 0.6694, 0.8147, 0.3342], ["O", 0.2423, 0.4016, 0.3209], ["O", 0.2987, 0.5088, 0.7463], ["O", 0.2003, 0.3175, 0.644], ["O", 0.8998, 0.4787, 0.429], ["O", 0.0943, 0.6477, 0.857], ["Si", 0.8661, 0.9766, 0.4611], ["Si", 0.25, 0.3538, 0.454], ["Si", 0.0833, 0.1699, 0.5329], ["O", 0.2511, 0.5777, 0.5752], ["O", 0.3551, 0.9146, 0.4647], ["Al", 0.8163, 0.1228, 0.3757], ["O", 0.5142, 0.7902, 0.7407], ["O", 0.319, 0.0442, 0.3243], ["O", 0.7949, 0.365, 0.6175], ["Si", 0.8046, 0.6903, 0.8705], ["O", 0.3918, 0.5749, 0.6559], ["O", 0.3695, 0.3596, 0.424], ["O", 0.8628, 0.2057, 0.8231], ["O", 0.377, 0.7446, 0.2143], ["O", 0.1751, 0.3765, 0.8229], ["O", 0.6224, 0.2756, 0.6963], ["O", 0.9311, 0.7901, 0.8371], ["Al", 0.3669, 0.3927, 0.2918], ["O", 0.5895, 0.157, 0.4844], ["Si", 0.9453, 0.5612, 0.8725], ["O", 0.8455, 0.4096, 0.8592], ["O", 0.1543, 0.6824, 0.7546], ["O", 0.2461, 0.9148, 0.716], ["Si", 0.4786, 0.1185, 0.35], ["Si", 0.6729, 0.8128, 0.7352], ["Si", 0.8883, 0.117, 0.707], ["O", 0.564, 0.5574, 0.5038], ["Si", 0.5609, 0.9669, 0.5822], ["Al", 0.2218, 0.7067, 0.8126], ["O", 0.3905, 0.4458, 0.5786], ["O", 0.2708, 0.7406, 0.3949], ["H", 0.2829, 0.9904, 0.2001], ["H", 0.7464, 0.524, 0.2345], ["H", 0.3621, 0.8193, 0.2202], ["H", 0.5252, 0.5639, 0.2423], ["H", 0.8986, 0.0973, 0.9227], ["H", 0.1624, 0.0654, 0.9029], ["H", 0.7849, 0.814, 0.9286], ["H", 0.7409, 0.0278, 0.9277]]}, "structure_after_r2scan": {"lattice_angstrom": [[11.46, 0.0, 0.0], [-5.73, 9.924, 0.0], [0.0, 0.0, 27.684]], "sites_fractional": [["Mo", 0.2209, 0.7431, 0.0677], ["Se", 0.8872, 0.4116, 0.0072], ["Se", 0.8873, 0.4103, 0.1275], ["Mo", 0.3879, 0.0771, 0.0675], ["Se", 0.0546, 0.7439, 0.0078], ["Se", 0.055, 0.7438, 0.128], ["Mo", 0.2203, 0.2434, 0.0678], ["Se", 0.8872, 0.9093, 0.0087], ["Se", 0.8876, 0.9105, 0.1279], ["Mo", 0.3868, 0.5764, 0.068], ["Se", 0.0542, 0.2431, 0.0074], ["Se", 0.054, 0.2441, 0.1278], ["Mo", 0.5529, 0.9086, 0.0678], ["Se", 0.2209, 0.5767, 0.0075], ["Se", 0.219, 0.5752, 0.1276], ["Mo", 0.5531, 0.4093, 0.0684], ["Se", 0.2212, 0.077, 0.0078], ["Se", 0.2216, 0.0774, 0.1278], ["Mo", 0.7193, 0.7429, 0.0682], ["Se", 0.3874, 0.41, 0.008], ["Se", 0.3863, 0.4096, 0.1284], ["Mo", 0.8878, 0.0774, 0.0679], ["Se", 0.553, 0.7424, 0.0078], ["Se", 0.553, 0.7429, 0.1283], ["Mo", 0.72, 0.2445, 0.0675], ["Se", 0.3872, 0.9095, 0.0074], ["Se", 0.3875, 0.9107, 0.1271], ["Mo", 0.8875, 0.5776, 0.0678], ["Se", 0.5536, 0.2445, 0.0076], ["Se", 0.5536, 0.2426, 0.1283], ["Mo", 0.0549, 0.9102, 0.0679], ["Se", 0.7189, 0.5758, 0.0085], ["Se", 0.7205, 0.5769, 0.1281], ["Mo", 0.0534, 0.4096, 0.0671], ["Se", 0.7197, 0.0766, 0.0083], ["Se", 0.7201, 0.077, 0.1276], ["O", 0.7673, 0.2307, 0.3643], ["Si", 0.5583, 0.5206, 0.5585], ["Si", 0.8188, 0.3132, 0.8073], ["Al", 0.7393, 0.7013, 0.6394], ["O", 0.7451, 0.8088, 0.4664], ["Si", 0.0211, 0.9407, 0.8377], ["Si", 0.7683, 0.4783, 0.6034], ["O", 0.2895, 0.4684, 0.4924], ["O", 0.7756, 0.9593, 0.7323], ["O", 0.646, 0.9765, 0.5366], ["O", 0.5452, 0.0299, 0.7459], ["Si", 0.9232, 0.6116, 0.4447], ["Si", 0.0942, 0.1398, 0.6399], ["O", 0.5882, 0.8045, 0.2842], ["O", 0.939, 0.0898, 0.6544], ["Al", 0.3708, 0.6391, 0.7105], ["Al", 0.9626, 0.0146, 0.3589], ["O", 0.6394, 0.4328, 0.2398], ["O", 0.0366, 0.4697, 0.3462], ["O", 0.8719, 0.611, 0.9058], ["O", 0.6323, 0.4328, 0.5708], ["O", 0.323, 0.6361, 0.8242], ["O", 0.7284, 0.5354, 0.6543], ["O", 0.4959, 0.4037, 0.3286], ["Al", 0.3596, 0.1176, 0.2659], ["O", 0.3288, 0.2448, 0.2566], ["O", 0.4269, 0.5355, 0.2542], ["O", 0.8371, 0.0478, 0.9034], ["O", 0.9648, 0.993, 0.4204], ["Al", 0.2953, 0.0677, 0.6866], ["O", 0.1786, 0.2063, 0.488], ["O", 0.5271, 0.1872, 0.2969], ["O", 0.3589, 0.0667, 0.6314], ["Al", 0.5991, 0.4191, 0.6931], ["O", 0.1234, 0.7646, 0.3175], ["O", 0.4451, 0.3688, 0.6654], ["O", 0.9107, 0.6075, 0.5869], ["O", 0.9494, 0.4012, 0.7751], ["Si", 0.1501, 0.9021, 0.3432], ["Al", 0.6716, 0.0671, 0.4851], ["Al", 0.2812, 0.9722, 0.777], ["Si", 0.3062, 0.4955, 0.8038], ["O", 0.1555, 0.9768, 0.8081], ["Al", 0.344, 0.6734, 0.6178], ["O", 0.0501, 0.9548, 0.3277], ["Al", 0.495, 0.373, 0.3927], ["O", 0.7264, 0.7102, 0.3313], ["O", 0.4447, 0.494, 0.8156], ["Al", 0.7963, 0.0247, 0.8375], ["O", 0.6057, 0.4715, 0.7514], ["O", 0.3244, 0.6928, 0.313], ["Al", 0.1621, 0.643, 0.3376], ["Al", 0.6913, 0.6347, 0.4657], ["O", 0.4108, 0.949, 0.5608], ["O", 0.7744, 0.0517, 0.4411], ["Al", 0.4106, 0.0357, 0.5], ["O", 0.4834, 0.9774, 0.3607], ["Si", 0.2111, 0.8041, 0.4332], ["O", 0.6282, 0.933, 0.828], ["O", 0.0992, 0.0998, 0.5833], ["O", 0.6588, 0.7234, 0.6875], ["O", 0.6695, 0.718, 0.7814], ["O", 0.6655, 0.2628, 0.7898], ["Al", 0.1014, 0.35, 0.3591], ["Si", 0.1719, 0.7414, 0.7033], ["O", 0.9289, 0.0015, 0.8219], ["O", 0.0059, 0.1892, 0.741], ["O", 0.5458, 0.7675, 0.377], ["O", 0.1498, 0.8498, 0.5919], ["Si", 0.562, 0.1751, 0.746], ["O", 0.4939, 0.811, 0.6078], ["O", 0.6862, 0.5566, 0.8416], ["Al", 0.4262, 0.6927, 0.2644], ["Al", 0.4197, 0.802, 0.3634], ["Al", 0.7625, 0.606, 0.3644], ["Al", 0.6147, 0.3711, 0.298], ["O", 0.301, 0.0692, 0.534], ["O", 0.1796, 0.9032, 0.4004], ["O", 0.9109, 0.8066, 0.631], ["O", 0.3424, 0.8754, 0.8065], ["O", 0.637, 0.5314, 0.4108], ["Al", 0.8604, 0.4035, 0.3692], ["O", 0.6177, 0.0719, 0.6214], ["Al", 0.7121, 0.2147, 0.6533], ["O", 0.8, 0.1867, 0.6977], ["O", 0.976, 0.1768, 0.3542], ["Si", 0.5972, 0.5572, 0.7954], ["O", 0.9131, 0.6859, 0.3952], ["Si", 0.2399, 0.4446, 0.5465], ["O", 0.283, 0.7085, 0.6761], ["O", 0.1289, 0.3537, 0.4208], ["Al", 0.5064, 0.9, 0.7868], ["Al", 0.0242, 0.2977, 0.7858], ["Si", 0.3495, 0.4121, 0.6394], ["O", 0.6259, 0.6496, 0.5925], ["O", 0.1563, 0.081, 0.6782], ["O", 0.7408, 0.7528, 0.9047], ["O", 0.0486, 0.6971, 0.6674], ["O", 0.8265, 0.6176, 0.4852], ["O", 0.7606, 0.4617, 0.3354], ["O", 0.0549, 0.9857, 0.8952], ["O", 0.9266, 0.0471, 0.5114], ["Si", 0.2948, 0.9873, 0.5819], ["O", 0.3248, 0.9872, 0.2267], ["O", 0.397, 0.1348, 0.7471], ["O", 0.0967, 0.3058, 0.552], ["O", 0.0812, 0.6958, 0.4623], ["O", 0.4924, 0.2159, 0.3892], ["O", 0.7819, 0.956, 0.3476], ["Si", 0.0061, 0.746, 0.6173], ["Si", 0.6566, 0.801, 0.3346], ["O", 0.2307, 0.3899, 0.3207], ["O", 0.2937, 0.5004, 0.7455], ["O", 0.1922, 0.3063, 0.6438], ["O", 0.8835, 0.4612, 0.4279], ["O", 0.0904, 0.6368, 0.8579], ["Si", 0.856, 0.9632, 0.4611], ["Si", 0.2377, 0.3422, 0.4531], ["Si", 0.0736, 0.1579, 0.5324], ["O", 0.2408, 0.5659, 0.5747], ["O", 0.3395, 0.8934, 0.4653], ["Al", 0.8059, 0.1099, 0.3757], ["O", 0.5066, 0.7813, 0.7407], ["O", 0.3036, 0.0326, 0.3253], ["O", 0.7854, 0.3544, 0.6171], ["Si", 0.8007, 0.6797, 0.872], ["O", 0.3811, 0.5644, 0.6551], ["O", 0.3571, 0.3484, 0.4229], ["O", 0.8557, 0.1956, 0.8216], ["O", 0.3741, 0.7387, 0.2129], ["O", 0.1671, 0.367, 0.8215], ["O", 0.6134, 0.2657, 0.6961], ["O", 0.9246, 0.7751, 0.8365], ["Al", 0.3549, 0.3809, 0.2912], ["O", 0.5746, 0.1375, 0.4829], ["Si", 0.9413, 0.5497, 0.8731], ["O", 0.8393, 0.4001, 0.8581], ["O", 0.1472, 0.6739, 0.7554], ["O", 0.2386, 0.9049, 0.716], ["Si", 0.4635, 0.1036, 0.3498], ["Si", 0.6644, 0.8021, 0.7349], ["Si", 0.8796, 0.1068, 0.7059], ["O", 0.5528, 0.5458, 0.5035], ["Si", 0.5513, 0.955, 0.5827], ["Al", 0.2166, 0.697, 0.813], ["O", 0.3808, 0.4344, 0.5782], ["O", 0.2564, 0.7233, 0.3938], ["H", 0.2355, 0.9109, 0.2296], ["H", 0.7277, 0.5015, 0.2302], ["H", 0.3672, 0.8188, 0.2172], ["H", 0.5086, 0.548, 0.2389], ["H", 0.9207, 0.0506, 0.913], ["H", 0.1367, 0.997, 0.9091], ["H", 0.793, 0.8064, 0.9319], ["H", 0.79, 0.0565, 0.9315]]}, "definitions": "The barrier for holes is the channel's valence edge less the insulator's, and that for electrons is the insulator's conduction edge less the channel's. By our own rule, the glass's valence edge passes over one filled level for every 20 anions, which in oxides usually puts it 0.2 to 0.7 eV under the highest, and with nitrogen can put it further. Its conduction edge passes over up to as many empty levels that are spread over fewer than ten atoms.", "run_times": ["r²SCAN and HSE06 on the channel in our DFT code, 2 runs (3 to 12 atoms): 10 to 58 s each on 16 vCPUs (AMD EPYC).", "melt, quench and vibrations of the glass with PET-MAD, 6 runs (121 atoms): 1,973 to 2,787 s each on 4 vCPUs (AMD EPYC).", "r²SCAN relaxation of the glass in our DFT code, 6 runs (121 atoms): 88 to 274 s each on 16 vCPUs (AMD EPYC).", "levels of the glass in our DFT code, once with HSE06 and twice with dielectric-dependent PBE0, 6 runs (121 atoms): 221 to 248 s each on 16 vCPUs (AMD EPYC).", "melt and quench of the film with PET-MAD, 16 runs (155 atoms): 986 to 2,612 s each on 4 vCPUs (AMD EPYC, Intel Xeon).", "relaxation of the sheet on the film with PET-MAD and D3, 16 runs (191 atoms): 326 to 920 s each on 4 vCPUs (AMD EPYC, Intel Xeon).", "r²SCAN+rVV10 relaxation of the stack in our DFT code, 16 runs (191 atoms): 73 to 183 s each on 16 vCPUs (AMD EPYC, Intel Xeon)."]}